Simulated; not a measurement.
{"formula": "SrCaAg2Br6", "space_group": "R3", "property": "Bader charges", "method": {"name": "r²SCAN+rVV10, with Bader's analysis of the density", "program": "our DFT code", "known_error": "In our tests on over 100 crystals, our DFT code's and VASP's mean charges of an element differed by 0.01 e in the median, and by about 0.3 e at most, in perchlorates, where our DFT code's match a calculation with all the electrons."}, "notes": ["A Bader charge is not an oxidation state: in a salt it's usually smaller, and in an alloy it also counts how the atoms share the space.", "Our own script averages the atoms' charges, and gives any maximum of the density on a bond between two like atoms of a non-metal or metalloid to those atoms.", "The remaining notes are on the crystal's structure and ground state.", "r²SCAN+rVV10 puts Cu's and Ag's filled d levels too high, so such a compound's gap is typically 1 to 2 eV too narrow, and can close."], "caution": "The crystal's structure or ground state is in some doubt; see the notes after the results.", "structure": {"cell": {"a": 7.231, "c": 20.067}, "sites": [["Ag", "3a", 0, 0, 0], ["Ag", "3a", 0, 0, 0.5054], ["Sr", "3a", 0, 0, 0.6913], ["Ca", "3a", 0, 0, 0.1875], ["Br", "9b", -0.0143, 0.6611, 0.926], ["Br", "9b", 0.0112, 0.3722, 0.762]], "relaxed_in": "r²SCAN+rVV10", "starting_structure": "a calculated one from the Alexandria database"}, "values": {"mean_charges_e": {"Ag": 0.52, "Sr": 1.6, "Ca": 1.57, "Br": -0.7}, "mean_basin_volumes_Å3": {"Ag": 20.3, "Sr": 19.6, "Ca": 13.9, "Br": 37.7}}, "ground_state": {"method": "r²SCAN+rVV10", "program": "our DFT code", "energy_above_hull_meV_per_atom": 37, "magnetic_order": "none"}, "notes_on_the_results": {"notes": ["The remaining notes are on the crystal's structure and ground state.", "The crystal's relaxation moved far from the starting structure."]}, "run_times": {"this_property": ["Our DFT code, r²SCAN+rVV10 single point with Bader charges (10 atoms, 5×5×5 k-mesh): 40 s on 4 vCPUs (Intel Xeon)."]}}